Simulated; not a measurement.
{"formula": "Sr2Au4Sn3Bi", "space_group": "P-4m2", "property": "Bader charges", "method": {"name": "r²SCAN, with Bader's analysis of the density", "program": "our DFT code", "known_error": "In our tests on over 100 crystals, our DFT code's and VASP's mean charges of an element differed by 0.01 e in the median, and by about 0.3 e at most, in perchlorates, where our DFT code's match a calculation with all the electrons."}, "notes": ["Sites are numbered by element in the order of the structure's list, and are given only where an element's atoms differ by 0.05 e or more.", "A Bader charge is not an oxidation state: in a salt it's usually smaller, and in an alloy it also counts how the atoms share the space.", "Our own script averages the atoms' charges, and gives any maximum of the density on a bond between two like atoms of a non-metal or metalloid to those atoms.", "Electrons between the atoms, as in an electride, count as an atom's unless the density has a maximum there.", "The values leave out spin–orbit coupling."], "values": {"mean_charges_e": {"Sr": 1.47, "Au": -0.98, "Sn": 0.29, "Bi": 0.12}, "charges_of_unlike_sites_e": {"Au1": -0.9, "Au2": -0.9, "Au3": -1.06, "Sn1": 0.19, "Sn2": 0.33}, "mean_basin_volumes_Å3": {"Sr": 20.8, "Au": 28.7, "Sn": 24.8, "Bi": 29.0}}, "structure": {"cell": {"a": 4.764, "c": 11.439}, "sites": [["Sr", "2g", 0, 0.5, 0.2344], ["Au", "1a", 0, 0, 0], ["Au", "1b", 0.5, 0.5, 0], ["Au", "2g", 0, 0.5, 0.6451], ["Sn", "1c", 0.5, 0.5, 0.5], ["Sn", "2g", 0, 0.5, 0.8768], ["Bi", "1d", 0, 0, 0.5]], "relaxed_in": "r²SCAN", "starting_structure": "a calculated one from the Alexandria database"}, "ground_state": {"method": "r²SCAN", "program": "our DFT code", "energy_above_hull_meV_per_atom": 14, "magnetic_order": "none"}, "run_times": {"this_property": ["Our DFT code, r²SCAN single point with Bader charges (10 atoms, 384 k-points): 46 s on 4 vCPUs (AMD EPYC)."]}}